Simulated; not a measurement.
{"formula": "CdFe2O4", "space_group": "Fd-3m", "property": "formation and cohesive energy", "units": {"formation energy": "eV per atom", "cohesive energy": "eV per atom"}, "notes": ["These energies are for 0 K, without zero-point motion, and without spin–orbit coupling unless their method names it.", "The starting structure is a calculated one from the Materials Project, with 14 atoms in the primitive cell.", "The ground states with a U are in r²SCAN+U (U = 2.5 eV on Fe) and PBE+U (U = 3.5 eV on Fe).", "Each ground state has the lowest of a few collinear magnetic orders, which needn't be the real crystal's.", "A method without structure_from relaxed the crystal itself. Its time sums all of its runs on this crystal, with any search of magnetic orders. A method with structure_from starts from that ground state, whose runs its time leaves out, and so does one with relaxed_again_from, which then relaxes the crystal by its own method. Runs on elements and free atoms, which many crystals share, are mostly left out too. Machines differ, so like runs' times can differ severalfold. K-points are counted before symmetry."], "calculated": {"GGAs": [{"method": "BLYP", "program": "our DFT code", "values": {"formation energy": -1.243}, "magnetic_order": "antiferromagnetic", "vCPU_hours": 1.4, "longest_run": "Our DFT code, BLYP single point with band energies (28 atoms, 256 k-points, bands at 61 k-points, spin-polarised): 80 s on 16 vCPUs (AMD EPYC)"}, {"method": "PBE", "program": "VASP 6.6.1", "values": {"formation energy": -1.141}, "magnetic_order": "antiferromagnetic"}, {"method": "PBE", "program": "our DFT code", "values": {"formation energy": -1.139}, "magnetic_order": "antiferromagnetic", "vCPU_hours": 0.92, "longest_run": "Our DFT code, PBE single point with band energies (28 atoms, 108 k-points, bands at 62 k-points, spin-polarised): 71 s on 16 vCPUs (Intel Xeon)"}, {"method": "PBEsol", "program": "our DFT code", "notes": ["Its formation energy is from hcp Cd (space group P6_3/mmc), hcp Fe (space group P6_3/mmc, antiferromagnetic in PBEsol, unlike the real metal; PBEsol puts this form 37 meV per atom lower than bcc Fe) and O₂ molecules.", "The ground state's runs didn't search the filling of the open d or f shell, so a state of lower energy, perhaps with a gap, may have been missed."], "values": {"formation energy": -1.156}, "magnetic_order": "ferromagnetic", "vCPU_hours": 1.3, "longest_run": "Our DFT code, PBEsol relaxation (28 atoms, 150 k-points, spin-polarised, 7 steps): 5.9 min on 4 vCPUs (Intel Xeon)"}, {"method": "revPBE", "program": "our DFT code", "values": {"formation energy": -1.04}, "magnetic_order": "antiferromagnetic", "vCPU_hours": 1.1, "longest_run": "Our DFT code, revPBE single point with band energies (28 atoms, 108 k-points, bands at 62 k-points, spin-polarised): 57 s on 16 vCPUs (Intel Xeon)"}, {"method": "RPBE", "program": "our DFT code", "values": {"formation energy": -1.044}, "magnetic_order": "antiferromagnetic", "vCPU_hours": 0.76, "longest_run": "Our DFT code, RPBE single point with band energies (28 atoms, 108 k-points, bands at 62 k-points, spin-polarised): 47 s on 16 vCPUs (Intel Xeon)"}], "GGAs with dispersion forces": [{"method": "BEEF-vdW", "program": "VASP 6.6.1", "values": {"formation energy": -1.203}, "magnetic_order": "antiferromagnetic"}, {"method": "PBE+D3", "program": "our DFT code", "values": {"formation energy": -1.155}, "magnetic_order": "antiferromagnetic", "vCPU_hours": 1.1, "longest_run": "Our DFT code, PBE+D3 single point with band energies (28 atoms, 108 k-points, bands at 62 k-points, spin-polarised): 40 s on 16 vCPUs (Intel Xeon)"}, {"method": "rev-vdW-DF2", "program": "VASP 6.6.1", "values": {"formation energy": -1.266}, "magnetic_order": "antiferromagnetic"}, {"method": "revPBE+D3", "program": "our DFT code", "values": {"formation energy": -1.076}, "magnetic_order": "antiferromagnetic", "vCPU_hours": 1.2, "longest_run": "Our DFT code, revPBE+D3 single point with band energies (28 atoms, 108 k-points, bands at 62 k-points, spin-polarised): 61 s on 16 vCPUs (Intel Xeon)"}, {"method": "vdW-DF-cx", "program": "VASP 6.6.1", "values": {"formation energy": -1.221}, "magnetic_order": "antiferromagnetic"}], "meta-GGAs": [{"method": "LAK", "program": "VASP 6.6.1", "values": {"formation energy": -1.689}, "magnetic_order": "antiferromagnetic"}, {"method": "r²SCAN", "program": "our DFT code", "values": {"formation energy": -1.518, "cohesive energy": 4.63}, "magnetic_order": "antiferromagnetic", "vCPU_hours": 0.79, "longest_run": "Our DFT code, r²SCAN single point with band energies (28 atoms, 108 k-points, bands at 43 k-points, spin-polarised): 38 s on 16 vCPUs (Intel Xeon)"}, {"method": "r²SCAN", "program": "VASP 6.6.1", "values": {"formation energy": -1.528, "cohesive energy": 4.62}, "magnetic_order": "antiferromagnetic"}, {"method": "r²SCAN", "program": "ABINIT 10.8.3", "notes": ["With this program's PAW files, the formation energies of some oxides, nitrides and fluorides lay 0.04 to 0.07 eV per atom from another program's in tests."], "values": {"formation energy": -1.512}, "magnetic_order": "antiferromagnetic"}, {"method": "r²SCAN+D3", "program": "our DFT code", "values": {"formation energy": -1.53}, "magnetic_order": "antiferromagnetic", "vCPU_hours": 0.72, "longest_run": "Our DFT code, r²SCAN+D3 single point with band energies (28 atoms, 108 k-points, bands at 41 k-points, spin-polarised): 37 s on 16 vCPUs (Intel Xeon)"}, {"method": "r²SCAN+D4", "program": "our DFT code", "values": {"formation energy": -1.567}, "magnetic_order": "antiferromagnetic", "vCPU_hours": 1.0, "longest_run": "Our DFT code, r²SCAN+D4 single point with band energies (28 atoms, 108 k-points, bands at 43 k-points, spin-polarised): 89 s on 16 vCPUs (Intel Xeon)"}, {"method": "r²SCAN+rVV10", "program": "our DFT code", "values": {"formation energy": -1.556, "cohesive energy": 4.78}, "magnetic_order": "antiferromagnetic", "vCPU_hours": 0.88, "longest_run": "Our DFT code, r²SCAN+rVV10 single point with band energies (28 atoms, 108 k-points, bands at 43 k-points, spin-polarised): 40 s on 16 vCPUs (AMD EPYC)"}], "functionals with a Hubbard U": [{"method": "PBE+U", "program": "our DFT code", "is_fitted_to_such_measurements": true, "notes": ["The reference energies of O₂, F₂, Cl₂ and each metal with a U, and most values of U, were fitted to measured formation enthalpies, which may have included this crystal's."], "values": {"formation energy": -1.543}, "magnetic_order": "antiferromagnetic", "vCPU_hours": 0.65, "longest_run": "Our DFT code, PBE+U single point (28 atoms, 108 k-points, spin-polarised): 49 s on 4 vCPUs (Intel Xeon)"}, {"method": "r²SCAN+U", "program": "our DFT code", "is_fitted_to_such_measurements": true, "notes": ["The reference energies of O₂, F₂, Cl₂ and each metal with a U, and most values of U, were fitted to measured formation enthalpies, which may have included this crystal's."], "values": {"formation energy": -1.581}, "magnetic_order": "antiferromagnetic", "vCPU_hours": 0.81, "longest_run": "Our DFT code, r²SCAN+U single point with band energies (28 atoms, 108 k-points, bands at 31 k-points, spin-polarised): 53 s on 16 vCPUs (AMD EPYC)"}], "hybrid functionals": [{"method": "B3LYP", "program": "our DFT code", "values": {"formation energy": -1.595}, "magnetic_order": "antiferromagnetic", "vCPU_hours": 4.9, "longest_run": "Our DFT code, B3LYP single point (28 atoms, 32 k-points, spin-polarised): 2.5 min on 32 vCPUs (AMD EPYC)"}, {"method": "HSE06", "program": "our DFT code", "values": {"formation energy": -1.553}, "magnetic_order": "antiferromagnetic", "vCPU_hours": 4.4, "longest_run": "Our DFT code, HSE06 single point (28 atoms, 32 k-points, spin-polarised): 2.0 min on 32 vCPUs (AMD EPYC)"}, {"method": "HSE06+D3", "program": "our DFT code", "values": {"formation energy": -1.556}, "magnetic_order": "antiferromagnetic", "vCPU_hours": 4.8, "longest_run": "Our DFT code, HSE06+D3 relaxation (14 atoms, 4×4×4 k-mesh, spin-polarised, 4 steps): 2.2 min on 16 vCPUs (Intel Xeon)"}, {"method": "HSEsol", "program": "our DFT code", "values": {"formation energy": -1.585}, "magnetic_order": "antiferromagnetic", "vCPU_hours": 13, "longest_run": "Our DFT code, HSEsol single point with band energies (28 atoms, 32 k-points, bands at 2 k-points, spin-polarised): 7.1 min on 16 vCPUs (Intel Xeon)"}, {"method": "PBE0", "program": "our DFT code", "values": {"formation energy": -1.563}, "magnetic_order": "antiferromagnetic", "vCPU_hours": 4.4, "longest_run": "Our DFT code, PBE0 single point (28 atoms, 32 k-points, spin-polarised): 2.0 min on 32 vCPUs (AMD EPYC)"}, {"method": "r²SCANh", "program": "our DFT code", "values": {"formation energy": -1.641}, "magnetic_order": "antiferromagnetic", "vCPU_hours": 5.7, "longest_run": "Our DFT code, r²SCANh single point (28 atoms, 32 k-points, spin-polarised): 4.4 min on 32 vCPUs (AMD EPYC)"}]}, "without_a_value": [{"methods": ["AM05 in VASP"], "why": "It ran, and gave no value of this that we count. Its report says: Elemental O couldn't be calculated in AM05, so there is no formation energy."}, {"methods": ["optB86b-vdW in VASP"], "why": "It ran, and gave no value of this that we count. Its report says: Elemental Fe couldn't be calculated in optB86b-vdW, so there is no formation energy."}, {"methods": ["SCAN in VASP"], "why": "Our set-up doesn't run it."}, {"methods": ["r²SCAN-L in VASP"], "why": "Our set-up doesn't run it."}, {"methods": ["OFR2 in VASP"], "why": "Our set-up doesn't run it."}]}